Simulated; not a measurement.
{"formula": "Ba3InGe", "space_group": "Fmmm", "property": "relaxed structure and formation energy", "method": {"name": "r²SCAN", "program": "dft", "known_error": "On alloys and other crystals with few anions or none in our tests, it missed measured formation enthalpies by 0.05 eV per atom and volumes by 1.5% on average. Its competing phases and elements may have used any of our builds. Put on one zero, their energies agreed within 0.13 meV per atom in nine of ten, but about one magnetic run in fifty ended in another state."}, "notes": ["A learned potential took the relaxation's first steps, and DFT finished it. No distortion of lower symmetry was looked for, except any that an order of spins or orbitals brings, so the crystal may be unstable against one.", "The hull is built from a list of measured and predicted phases of these elements, in the same method. Most of those were relaxed by a learned potential and then loosely by DFT, which in a few left the potential's cell as it was.", "The states at the Fermi level are averaged over about 0.1 eV.", "A label such as Ba1 counts that element's sites, in the structure's order.", "The formation energy is relative to bcc Ba, tetragonal In and diamond Ge.", "Our list of phases has no other structure of this formula, so none was compared."], "caution": "Some of these results are doubtful; see the notes after them.", "values": {"formation_energy_eV_per_atom": -0.552, "energy_above_hull_meV_per_atom": 64, "cohesive_energy_eV_per_atom": 3.03, "band_gap_eV": 0.0, "states_at_fermi_level_per_eV_per_atom": 0.57, "unenhanced_sommerfeld_coefficient_mJ_per_K2_per_mol_of_atoms": 1.34, "density_g_per_cm3": 5.06, "volume_Å3_per_atom": 39.32, "magnetic_order": "ferromagnetic", "kind_of_order_is_decided_in_this_method": false, "net_moment_μB_per_formula_unit": 0.25, "dimensions_of_bonding": 3, "is_polar": false, "nearest_neighbours_Å": {"In–In": 2.81, "Ba–Ge": 3.4}, "neighbours": {"Ba1": "4 Ge at 3.47 Å, 6 Ba (2 at 3.75, 2 at 4.21 and 2 at 4.33 Å) and 2 In at 3.96 Å", "Ba2": "2 Ge at 3.40 Å (70° apart), 6 Ba at 3.75 to 4.27 Å and 4 In (2 at 3.81 and 2 at 4.06 Å)", "In": "1 In at 2.81 Å and 10 Ba (4 at 3.81, 2 at 3.96 and 4 at 4.06 Å)", "Ge": "8 Ba (4 at 3.40 and 4 at 3.47 Å)"}, "shortest_distances_of_other_pairs_Å": {"Ge–Ge": 3.92}, "lowest_mixture_of_other_formulas": [{"formula": "Ba2Ge", "space_group": "Pnma", "share_of_atoms": 0.6, "formation_energy_eV_per_atom": -0.64, "structure_is_from": "the Materials Project"}, {"formula": "BaIn", "space_group": "Cmcm", "share_of_atoms": 0.4, "formation_energy_eV_per_atom": -0.579, "structure_is_from": "the Materials Project"}], "energy_above_that_mixture_meV_per_atom": 64}, "structure": {"cell": {"a": 7.833, "b": 10.863, "c": 18.483}, "sites": [["Ba", "8i", 0, 0, 0.2003], ["Ba", "16m", 0, 0.1967, 0.3968], ["In", "8g", 0.1791, 0, 0], ["Ge", "8f", 0.25, 0.25, 0.25]], "relaxed_in": "r²SCAN", "before_relaxation": {"source": "a calculated one from the Alexandria database", "space_group": "Fmmm", "cell": {"a": 7.841, "b": 10.955, "c": 18.646}, "sites": [["Ba", "8i", 0, 0, 0.1999], ["Ba", "16m", 0, 0.1943, 0.3958], ["In", "8g", 0.1825, 0, 0], ["Ge", "8f", 0.25, 0.25, 0.25]]}}, "notes_on_the_results": {"notes": ["The magnetic order is undecided, since no order with opposed spins was tried. DFT often gives a metal weak moments that the real one lacks, so this one's may not be real."]}, "run_times": {"relaxation_and_ground_state": ["The learned potential PET-MAD, first guess at the structure, which DFT may not use (10 atoms): 12 s on 4 vCPUs (AMD EPYC).", "r²SCAN single point, 4 runs (10 atoms): from 14 s (96 k-points, light settings) to 24 s (96 k-points, spin-polarised, light settings) on 4 vCPUs (AMD EPYC), summing to 83 s.", "r²SCAN relaxation, 3 runs (10 atoms, spin-polarised): from 29 s to 49 s (both of those: 96 k-points, 6 steps) on 16 vCPUs (AMD EPYC), summing to 2.1 min.", "r²SCAN single point with band energies (10 atoms, 240 k-points, bands at 110 k-points, spin-polarised): 39 s on 16 vCPUs (AMD EPYC).", "Together these used 50 vCPU-minutes."]}}